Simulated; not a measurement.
{"formula": "FrCu3S2", "space_group": "P-3m1", "property": "refractive index and optical absorption", "method": {"name": "r²SCAN+rVV10 by independent particles, moved to HSE06's gap, without excitons, local fields, phonons or spin–orbit coupling", "program": "dft", "known_error": "In our tests on 54 crystals with direct gaps over 1.2 eV, it missed the refractive index measured below the gap by 3% on average, while Abbe numbers were about a quarter too high, and absorption near the edge was often only half the measured."}, "notes": ["The onsets share the error of HSE06's gap. In our tests on 80 compounds of Cu or Ag, HSE06 missed the measured gap by 0.35 eV on average, and was usually too narrow.", "The remaining notes are on the crystal's structure and ground state.", "Nearly all the compounds of Fr from which the hull is built are copies of like elements' compounds, so a missing competing phase is likelier than usual.", "r²SCAN+rVV10 puts Cu's and Ag's filled d levels too high, so such a compound's gap is typically 0.6 to 1.1 eV too narrow, and can close."], "values": {"refractive_index_at_long_wavelengths": 2.19, "electronic_permittivity": 4.8, "refractive_index_at_589_nm": 2.38, "refractive_index_at_589_nm_by_polarisation": {"across c": 2.51, "along c": 2.1}, "birefringence_at_long_wavelengths": 0.247, "birefringence_at_589_nm": 0.409, "abbe_number": 6.5, "onset_of_direct_absorption_at_1_per_μm_eV": 2.86, "onset_above_band_gap_eV": 0.21, "onset_of_direct_absorption_at_10_per_μm_eV": 3.02, "direct_absorption_at_589_nm_per_μm": 0, "efficiency_of_an_ideal_solar_cell_0.5_μm_thick_by_direct_absorption_percent": 5.7}, "structure": {"cell": {"a": 5.321, "c": 6.667}, "sites": [["Fr", "1a", 0, 0, 0], ["Cu", "3f", 0.5, 0, 0.5], ["S", "2d", "1/3", "2/3", 0.2732]], "relaxed_in": "r²SCAN+rVV10", "starting_structure": "a guess, made by putting other elements into another crystal's structure, with its cell estimated from like compounds, by learned potentials and a fit to DFT's volumes"}, "ground_state": {"method": "r²SCAN+rVV10", "program": "dft", "energy_above_hull_meV_per_atom": 11, "magnetic_order": "none"}, "notes_on_the_results": {"notes": ["Every transition is moved up by 0.98 eV, which makes the least direct gap 2.86 eV, as in HSE06. The band gap in HSE06 is 2.65 eV, and without phonons nothing is absorbed between the two.", "The transition across r²SCAN+rVV10's least direct gap, at A, is allowed: its Kane energy 2|p|²/m is 2.67 eV, as a mean over polarisations (4.0 across c and 0.00 along c). That is summed over the 2 transitions within about 0.03 eV of the lowest.", "Some polarisation reaches 1 per μm at 2.86 eV, and at 3.70 eV all of them do, a spread of 0.84 eV. By axis, it is first reached at 2.86 eV across c and 3.70 eV along c.", "Up to 10 eV, the mean ε₂, smoothed by 0.1 eV, has peaks of 5.8 at 3.3 eV, 4.8 at 5.6 eV, 4.6 at 8.4 eV and 4.0 at 9.4 eV.", "Sunlight (AM1.5G) offers 4.5 mA/cm² above the band gap of 2.65 eV, of which a film 500 nm thick on a mirror, with no reflection at its front, absorbs 2.6 by direct transitions. With only the radiative loss of a perfect absorber with that gap, a film's efficiency would be 5.7%."]}, "run_times": {"this_property": ["HSE06 single point with band energies (6 atoms, 72 k-points, bands at 1 k-point): 8 s on 16 vCPUs (AMD EPYC).", "r²SCAN+rVV10 single point with independent-particle optics, 2 runs (6 atoms, 135 k-points): 31 s (1 k-point for the optics, 12 empty bands) and 6.8 min (30 empty bands, k·p interpolation between the k-points) on 4 vCPUs (Intel Xeon).", "Together these used 31 vCPU-minutes."]}}